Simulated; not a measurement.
{"film": "Cu", "face": "Cu(111)", "precursor": "Cu(hfac)2", "co_reactants": ["HCOOH"], "abbreviations": {"Hhfac": "hexafluoroacetylacetone (enol), C5H2O2F6", "hfac": "hexafluoroacetylacetonate, C5HO2F6"}, "about": "A calculated cycle of thermal atomic layer deposition (ALD), in growth on one face of the film itself, so it says nothing of nucleation on another material. Its values are calculated, and use a measurement only where they say so. The precursor and the process may never have been tried, and volatility wasn't calculated. * marks an adsorbed species, (g) a gas and (s) a solid. Formulas show which atoms are joined, and no multiple bonds.", "caveat": "In rev-vdW-DF2's tests of this slab with Cl, CO and an adatom, a finer k-mesh than the energies' moved an energy of adsorption by up to 0.02 eV (1.4%), a wider cell (where the site was the same) by 0.03 eV (2.2%), and more held layers by 0.04 eV (3.0%), where the percentages are of those energies' mean size.", "series": ["Thermal ALD on Cu(111) with HCOOH, in which the metal's precursor changes", "Thermal ALD on Cu(111) from Cu(hfac)2, in which the co-reactant changes", "Thermal ALD from Cu(hfac)2 and HCOOH, in which the film or its face changes"], "conditions": "Cu(hfac)2 at 10 Pa for 2 s, then HCOOH at 100 Pa for 10 s, each followed by 5 s in vacuum.", "method": {"slab": "The slab was cut from the crystal at rev-vdW-DF2's lattice (a = 3.608 Å), and is 6.2 Å thick, with its lowest 50% of atoms held.", "dft": "Plane-wave PAW DFT in our DFT code. Each adsorbed fragment and each step was calculated alone on a slab about 11 to 14 Å wide. Learned potentials proposed poses and paths, and rev-vdW-DF2 gave the structures and the adsorbates' harmonic vibrations. r²SCAN+rVV10, optB88-vdW and RPBE are single points on those. optB88-vdW is close kin to rev-vdW-DF2, so their agreement shows little. RPBE has no dispersion, and can leave a molecule unbound on those structures, which acts as a false barrier to its landing, so its kinetics means little for bulky precursors.", "network": "The steps were listed by rule: the loss of each ligand, the scissions of small fragments, chosen transfers of H and of ligands, and the ways to volatile products. A step outside that list may be faster. A metal complex or silane that any of our cycles doses is taken only in the pose in which it lands, even where a step makes it on the face. Some have a form that is lower by 0.2 to about 2 eV, so such a step can be far too slow. A larger ligand breaks down only by the one or two routes that a rough search with the learned potential PET-MAD found easiest, and takes H in one order. That choice matters: for one Ru precursor, adding other cycles' carbon fragments cut the growth 7 to 600 times, and the precursor's own deposition thousands of times.", "rates": "Harmonic transition-state theory, on the adsorbates' own modes less a saddle's lowest, with those under 50 cm⁻¹ raised to that, and ideal gases with their full entropy. There's no tunnelling, and equivalent paths count once. Diffusion and a molecule's landing in its adsorbed state are assumed to have no barrier. An atom joins or leaves a solid, with no barrier, as a bare adatom. On a flat face a lone one usually lies well above the solid, so the last ligand may leave more easily at a real step or island. A metal atom can also do so with one of the face's O, as at a kink, and in a further run with one halogen. Either can give etching, which may or may not be real. Where DFT's layers of a compound film's own elements, or of Al or Zn, gather into islands, atoms also pass straight between those and the solids, which can speed etching as well as growth, though a step's values are a lone adatom's. Other atoms first have to leave theirs.", "simulation": "Our own mean-field rate equations, with 15 sites a nm² and nothing fitted to measurements, ran from the clean face for up to 100 cycles. Residues can go on building up for thousands, so even a growth that isn't marked as still changing may later fall, or stop. By-products never return, one with a metal, Si or B but no C or H leaves no faster than its vapour pressure in that functional allows (where it isn't also a reactant, and the calculated solids and 100 Pa of O2 can make it up; RPBE's is often many powers of ten above the others', and can give false etching), and the face keeps its structure. In a cycle, residues stay on top and block the face, and a solid that their chemical potentials favour is only noted. The precursor was also run by itself, on the steps that all its cycles on this face share, and once more with its metal's carbides, nitrides, oxides and phosphides free to grow and one atomic layer of the film within reach. Any carbon of its own can also become graphite, with no barrier, in a third such run, and in no other. In those three its own O, and its N except on a nitride, are crowded as its other fragments are. No other solid has a surface of its own, so the model can miss the growth of an oxide that ends a real window. The cycles ended sooner only where they repeated exactly, or were very slow to integrate. Any others are marked as still changing if their deposit varied by over 5% plus 0.005 atoms a nm² in the last 30, unless they swing. A swing's mean can depend on the time steps. Bare foreign adatoms that are under 1e-20 a site name no solid, unless the face also holds islands of them, or bare carbon chains.", "crowding": "A fragment's binding weakens as in DFT's layers of it, or of one with the same two or more atoms other than H, and steeply beyond the densest, which a small cell can make too sharp for a large ligand. Any other, and NH3, is raised by the layer's spreading pressure times its van der Waals footprint, and if it's volatile by at most its binding. Any attraction in DFT's layers is left out, unless single atoms gather into islands. A gas with a calculated vapour pressure counts as volatile above 1e-4 Pa, a sharp switch that can itself start or stop the growth. Only this cycle's own layers lend their curves, so another cycle on this face may crowd the same fragment differently. A molecule that may lie on top of the layer takes almost no room, so one that evaporates slowly can pile up past a layer. A metal complex's saddle is raised as its reactants are, and any other by the mean of its two sides. There are no hydrogen bonds between unlike species, so NH3 and H2O are hindered too much. In 5678 of our rev-vdW-DF2 calculations of a fragment or a saddle in a layer of another, made after this rule was chosen, the mean rise was 0.52 eV, and 0.80 eV by this rule, whose mean error was 0.50 eV (77% of the rises' mean size). 40% of those layers were of O, CO, Cl or F, and 75% on pure metals. A full layer can jam, since a step's products need their whole size in it, which can give a false lack of growth. Growth can be very sensitive to those sizes: making one residue 7% smaller cut one cycle's a hundredfold, and giving fragments that differ only in H their own sizes, in place of one, moved some onsets by over 200 K, in several functionals alike. The model also assumes that H crowds only H, that bare metal atoms crowd only each other, that a co-reactant's own O, N, halogen, Si, B, Al or Zn species crowd only each other (but for O beside a halide or oxide precursor), and that all the rest crowd each other. In DFT's layers those groups do crowd each other. The assumption stands in for a real layer's defects and for reactions on top of it, so the groups' amounts can add up to more than a real face holds. One further run has a single group. Where a layer was calculated in two cells, and its lone fragment binds more strongly in the wider one than in the narrower, that gain is left out, as is any smaller repulsion."}, "checks_against_measurements": ["This model missed our pass mark against published processes (70% of each outcome right, and temperatures within 50 K, better than guessing their median and 75% in order). So did an earlier version, whose cases guided its changes. It ran at its own doses, on flat faces, and is fitted to no case, but wasn't built blind to any. Growth counted, self-limited or not, at any temperature that the paper tried, unless one foreign solid stayed favoured. The figures are rev-vdW-DF2's. Its new cases are too few for a pass. Of 6 processes that grew the metal, it grew it in 3, but all of those are just old cases with one more dose. In 6 that grew an oxide or a nitride, it grew no metal, but nothing else either. For 7 precursors, its temperatures of decomposition were a mean 219 K from the published ones (42% of the absolute temperature; +162 K with its sign), or 120 K (23%; +40 K) if their carbon can become graphite, against 85 K for guessing their median. Many of the published ones are only upper bounds, and one is disputed. On the old cases, which are no test of the changes, it grew the metal in 19 of the 24 that did (RPBE in 4, and rev-vdW-DF2 in 2 if every adsorbate crowds every other), and wrongly in 3 of the 11 that didn't. It was off by 78 K (16%; +58 K) in 18 lowest reported temperatures of growth, against 47 K for guessing, and by 267 K (50%; +255 K) in 8 of decomposition, or 126 K (24%; +37 K) with graphite, against 86 K. Temperatures outside 50 to 650 °C count as those ends, and without graphite 9 of the 15 precursors didn't decompose below 650 °C. Most of the processes that grew the metal burn the ligands of Ru, Rh or Ir, and none confirms the model's growth from a chloride, or of a silicide or an aluminide.", "The model also missed our pass mark on published processes for Co, Cu, Ni, Pt, W and four nitrides, with no silicide or aluminide among them. They were listed beforehand, but the model was then changed after runs on closely related cycles, and a few weren't calculated. In rev-vdW-DF2 it grew the metal in 13 of 15 that did (7 if every adsorbate crowds every other, and 4 in RPBE), though two of those were only a Cu precursor's own decomposition. The count stayed at 13 until more of nitrogen's steps were added, which made it 14, but that came after these results had been seen, so the gain is no test. It grew the metal in just 2 of 12 more that had been set aside as poorer tests. It grew a conducting nitride in 2 of 10 that did, and only from 450 °C. Of 28 that gave an oxide, another nitride or nothing, it wrongly grew the conductor in 11 (4 with that crowding), and nothing in 14. With O₂ or O₃ as the only co-reactant, all 12 processes of Co, Cu, Ni and W really gave oxides, but it gave the metal in 7. It was off by a mean 122 K (23% of the absolute temperature; +89 K with its sign) in 11 lowest reported temperatures of growth, most of all on the nitrides, against 79 K for guessing their median. In 11 temperatures of decomposition, many only bounds and none on Cu or Ni, it was off by 264 K (51%; +264 K), or 135 K (26%; +84 K) with graphite, against 66 K. Those figures count as 650 °C the 2 that didn't grow below that, and the 7 that didn't decompose (1 with graphite).", "Against the tabulated enthalpies of 26 whole reactions of 12 precursors (halides, carbonyls and RuO₄), for each molecule of precursor, the mean absolute error was 1.57 eV (47% of the mean size) in rev-vdW-DF2, 1.59 (47%) in r²SCAN+rVV10, 1.94 (57%) in optB88-vdW and 1.76 (52%) in RPBE. Every one was too far uphill in every method, so the methods' spread doesn't show this error. VASP repeated three of them in all but RPBE, and was a further 0.05 to 0.36 eV uphill (2% to 13% of the error). In rev-vdW-DF2, 93 differences between them of over 0.3 eV (5.1 on average) were 15% off, and 95% had the right sign. So rev-vdW-DF2 missed our pass mark (0.5 eV and 15%). For 3 that burn two precursors' ligands, the mean absolute error was 5.53 eV (8.9% of the mean size) in rev-vdW-DF2, 4.46 (7.1%) in r²SCAN+rVV10, 5.67 (9.1%) in optB88-vdW and 4.88 (7.8%) in RPBE. So rev-vdW-DF2 missed our pass mark (the same).", "Against 15 barriers of small molecules on Ru, Rh, Ir and NiAl, derived from measurements (three are those of functionals that match molecular beams, one of them RPBE), the mean absolute error was 0.41 eV (46% of the mean size) in rev-vdW-DF2, 0.50 (55%) in r²SCAN+rVV10, 0.35 (39%) in optB88-vdW and 0.16 (18%) in RPBE. On average rev-vdW-DF2 put the 7 from the gas 0.56 eV (77%) too low, the 5 splittings on the surface 0.29 eV (31%) too low and the 3 recombinations 0.28 eV (22%) too high. In rev-vdW-DF2, 29 differences between them of over 0.2 eV (0.87 on average) were 58% off, and 86% had the right sign. So rev-vdW-DF2 missed our pass mark (0.2 eV and 25%, with differences under 50% off and 85% right in sign). RPBE met it. Trends between faces are barely tested. No measured case had a halogen, a precursor or a large ligand, or was on Mo or a silicide.", "Against 9 binding energies of H, O and small molecules on Ru, Rh and Ir, derived from measurements, the mean absolute error was 0.33 eV (29% of the mean size) in rev-vdW-DF2, 0.49 (43%) in r²SCAN+rVV10, 0.33 (29%) in optB88-vdW and 0.29 (25%) in RPBE. In rev-vdW-DF2, all of them were too strong. RPBE's error is mostly that of NH₃ and two alkanes, which it binds too weakly or not at all. In rev-vdW-DF2, 7 differences between them of over 0.2 eV (0.61 on average) were 25% off, and 100% had the right sign. So rev-vdW-DF2 missed our pass mark (0.2 eV and 25%, with differences under 50% off and 85% right in sign). Trends between faces are barely tested. No measured case had a halogen, a precursor or a large ligand, or was on Mo or a compound."], "this_network": {"fragments": 74, "steps": {"with a saddle": 109, "with an estimated top": 1, "dropped, since a fragment of theirs falls apart by itself": 1}, "layers": 13}, "how_steps_are_given": "Each functional's list is the reaction energy and the barrier (electronic, in eV), and log10 of the rate constant per second at 200, 300 and 400 °C. All are for the bare face, and count from reactants that lie apart, so crowding changes them. A rate is the constant times each reactant's coverage, and a landing's is for one site at its dose's pressure. The bonds and the prefactor are rev-vdW-DF2's, and the prefactor goes with the electronic barrier at 300 °C. The lists of fastest steps rank only scissions, chosen transfers and desorption, and not additions or most other reverse steps, which may be faster.", "cycle": {"simulation": "rev-vdW-DF2's at 250 °C", "outcome": "self-limited growth", "its last cycle's balance for each Cu atom, to two figures, without traces but with side reactions, which an endless supply of gas can make huge": "Cu(hfac)2(g) + 1400 HCOOH(g) → Cu(s) + 2 Hhfac(g) + 0.054 CH3CHO(g) + 1400 CO2(g) + 1400 H2(g) + 0.24 HF(g)", "route": "One closed route along that cycle's net flows, for one unit of Cu. Others run beside it, so its net reaction needn't be the balance.", "net": {"reaction": "Cu(hfac)2(g) + HCOOH(g) → Cu(s) + 2 Hhfac(g) + CO2(g)", "electronic energy, and free energy at 200, 300 and 400 °C with each gas at 1 bar, in eV": {"rev-vdW-DF2": [-1.04, -1.88, -2.05, -2.21], "r²SCAN+rVV10": [-0.72, -1.57, -1.73, -1.89], "optB88-vdW": [-0.89, -1.73, -1.9, -2.06], "RPBE": [-1.11, -1.95, -2.11, -2.28]}, "agreement": "The functionals agree on the sign at 300 °C, where they differ by up to 0.38 eV, or 20% of its mean size.", "by_other_methods": {"about": "Enthalpy at 298 K, partly from measurement. The gases and the solid's free atoms are in each method, in Gaussians, with rev-vdW-DF2's vibrations. The atoms condense by their elements' measured enthalpies of sublimation (CRC Handbook, 2000), and a compound forms from its elements in rev-vdW-DF2. It has no spin–orbit coupling, whose lowering of a heavy atom would put deposition further downhill. No rate or simulation uses it. Against the tabulated enthalpies of 12 reductions of gaseous halides and oxides by H₂, the mean absolute error was 0.46 eV (20% of the mean size) in ωB97M-V, 0.55 (23%) in ωB97M(2) and 0.35 (15%) in CCSD(T). So ωB97M-V missed our pass mark (0.5 eV and 15%). On the 26 reactions by which the slabs' methods were checked, the mean absolute error was 0.72 eV (21% of the mean size) in ωB97M-V, 0.85 (25%) in ωB97M(2) and 0.32 (9.4%) in CCSD(T). On the 3 that burn ligands, the mean absolute error was 1.68 eV (2.7% of the mean size) in ωB97M-V, 1.68 (2.7%) in ωB97M(2) and 0.32 (2.1%) in CCSD(T) (on the 1 that gave a value). No scored case had Rh or Ir.", "enthalpy_at_25_°C_eV": {"ωB97M-V": -0.75, "ωB97M(2)": -0.9}}}, "doses": [{"dose": "Cu(hfac)2", "sum": "Cu(hfac)2(g) → Cu(s) + Hhfac(g) + CF3C(O)CC(CF3)O*", "steps": [{"step": "Cu(hfac)2(g) → Cu(hfac)2*", "rev-vdW-DF2": [-1.65, 0.0, 3.6, 3.5, 3.5], "r²SCAN+rVV10": [-2.08, 0.0, 3.6, 3.5, 3.5], "optB88-vdW": [-2.04, 0.0, 3.6, 3.5, 3.5], "RPBE": [0.42, 0.42, -5.9, -4.9, -4.2]}, {"step": "Cu(hfac)2* → Cu(hfac)* + hfac*", "rev-vdW-DF2": [0.04, 0.1, 11.5, 11.7, 11.9], "r²SCAN+rVV10": [-0.01, 0.11, 11.4, 11.6, 11.8], "optB88-vdW": [0.16, 0.16, 11.6, 11.8, 11.9], "RPBE": [-0.17, 0.04, 12.1, 12.2, 12.3], "bonds_at_the_saddle": "Cu–O 2.46 Å", "log10_prefactor": 12.6}, {"step": "Cu(hfac)* → Cu* + hfac*", "rev-vdW-DF2": [0.62, 0.69, 5.7, 7.0, 7.9], "r²SCAN+rVV10": [0.56, 0.67, 5.9, 7.1, 8.0], "optB88-vdW": [0.59, 0.63, 6.4, 7.5, 8.3], "RPBE": [1.07, 1.07, 1.6, 3.6, 5.0], "bonds_at_the_saddle": "Cu–O 3.89 Å", "log10_prefactor": 13.0}, {"step": "hfac* → CF3C(O)CC(CF3)O* + H*", "rev-vdW-DF2": [0.37, 1.15, 1.7, 3.6, 4.9], "r²SCAN+rVV10": [0.22, 1.15, 1.8, 3.6, 4.9], "optB88-vdW": [0.46, 1.26, 0.6, 2.6, 4.1], "RPBE": [0.62, 1.3, 0.2, 2.3, 3.8], "bonds_at_the_saddle": "C–H 1.70 Å", "log10_prefactor": 13.7}, {"step": "hfac* + H* → Hhfac*", "rev-vdW-DF2": [0.1, 0.88, 4.4, 6.0, 7.1], "r²SCAN+rVV10": [0.54, 1.17, 1.4, 3.5, 5.0], "optB88-vdW": [0.1, 0.91, 4.1, 5.8, 6.9], "RPBE": [-0.38, 0.68, 6.5, 7.8, 8.6], "bonds_at_the_saddle": "O–H 1.37 Å", "log10_prefactor": 13.7}, {"step": "Hhfac* → Hhfac(g)", "rev-vdW-DF2": [0.47, 0.47, 12.9, 13.1, 13.1], "r²SCAN+rVV10": [0.67, 0.67, 10.7, 11.8, 12.5], "optB88-vdW": [0.66, 0.66, 10.8, 11.9, 12.6], "RPBE": [-0.35, 0.0, 13.0, 13.1, 13.1], "log10_prefactor": 17.2}, {"step": "Cu* → Cu(s)", "reaction_energy_eV": {"rev-vdW-DF2": -0.81, "r²SCAN+rVV10": -0.97, "optB88-vdW": -0.76, "RPBE": -0.7}}]}, {"dose": "HCOOH", "sum": "CF3C(O)CC(CF3)O* + HCOOH(g) → Hhfac(g) + CO2(g)", "steps": [{"step": "HCOOH(g) → HCOOH*", "rev-vdW-DF2": [-0.42, 0.0, 5.1, 5.0, 5.0], "r²SCAN+rVV10": [-0.62, 0.0, 5.1, 5.0, 5.0], "optB88-vdW": [-0.47, 0.0, 5.1, 5.0, 5.0], "RPBE": [0.11, 0.11, 0.5, 0.9, 1.2]}, {"step": "Hhfac* → Hhfac(g)", "values": "as above"}, {"step": "hfac* + HCOOH* → Hhfac* + HCOO*", "rev-vdW-DF2": [-0.26, 0.04, 11.9, 11.7, 11.6], "r²SCAN+rVV10": [-0.07, 0.0, 12.8, 12.8, 12.8], "optB88-vdW": [-0.28, 0.08, 11.5, 11.4, 11.3], "RPBE": [-0.54, 0.99, 1.8, 3.4, 4.5], "bonds_at_the_saddle": "O–H 1.24 Å, O–H 1.18 Å", "log10_prefactor": 12.1}, {"step": "HCOO* → CO2* + H*", "rev-vdW-DF2": [0.26, 1.09, 3.5, 5.3, 6.6], "r²SCAN+rVV10": [0.37, 1.17, 2.7, 4.6, 6.0], "optB88-vdW": [0.3, 1.14, 3.0, 4.9, 6.2], "RPBE": [-0.15, 0.97, 4.9, 6.4, 7.6], "bonds_at_the_saddle": "C–H 1.47 Å", "log10_prefactor": 15.0}, {"step": "CF3C(O)CC(CF3)O* + H* → hfac*", "rev-vdW-DF2": [-0.37, 0.78, 5.2, 6.7, 7.7], "r²SCAN+rVV10": [-0.22, 0.93, 3.7, 5.3, 6.5], "optB88-vdW": [-0.46, 0.8, 5.0, 6.5, 7.5], "RPBE": [-0.62, 0.67, 6.3, 7.6, 8.4], "bonds_at_the_saddle": "C–H 1.70 Å", "log10_prefactor": 13.5}, {"step": "CO2* → CO2(g)", "rev-vdW-DF2": [0.14, 0.14, 12.6, 12.7, 12.8], "r²SCAN+rVV10": [0.21, 0.21, 11.9, 12.1, 12.2], "optB88-vdW": [0.19, 0.19, 12.1, 12.3, 12.4], "RPBE": [-0.08, 0.0, 13.0, 13.1, 13.1], "log10_prefactor": 14.0}]}]}, "competing_reactions": {"fastest_steps_of_each_reactant_and_ligand": {"Cu(hfac)2*": [{"step": "Cu(hfac)2* → Cu(hfac)* + hfac*", "values": "as above"}, {"step": "Cu(hfac)2* + H* → Cu(hfac)* + Hhfac*", "rev-vdW-DF2": [0.15, 5.1, 6.6, 7.7], "r²SCAN+rVV10": [0.53, 1.07, 2.7, 4.6, 6.0], "optB88-vdW": [0.25, 0.87, 4.8, 6.3, 7.4], "RPBE": [-0.54, 0.67, 6.9, 8.1, 8.9], "bonds_at_the_saddle": "Cu–O 2.40 Å, O–H 1.35 Å", "log10_prefactor": 14.0}, {"step": "Cu(hfac)2* → Cu(CF3C(O)CC(CF3)O)(hfac)* + H*", "rev-vdW-DF2": [0.36, 1.22, 1.7, 3.6, 5.0], "r²SCAN+rVV10": [0.08, 1.09, 3.0, 4.7, 5.9], "optB88-vdW": [0.46, 1.32, 0.6, 2.7, 4.2], "RPBE": [0.94, 1.64, -2.8, -0.1, 1.8], "bonds_at_the_saddle": "C–H 1.66 Å", "log10_prefactor": 14.3}, {"step": "Cu(hfac)2* → Cu(hfac)2(g)", "rev-vdW-DF2": [1.65, 1.65, 0.3, 3.3, 5.3], "r²SCAN+rVV10": [2.08, 2.08, -4.2, -0.5, 2.1], "optB88-vdW": [2.04, 2.04, -3.8, -0.1, 2.4], "RPBE": [-0.42, 0.0, 13.0, 13.1, 13.1], "log10_prefactor": 17.8}], "HCOOH*": [{"step": "HCOOH* → HCOOH(g)", "rev-vdW-DF2": [0.42, 0.42, 11.9, 12.5, 12.9], "r²SCAN+rVV10": [0.62, 0.62, 9.8, 10.8, 11.5], "optB88-vdW": [0.47, 0.47, 11.4, 12.1, 12.6], "RPBE": [-0.11, 0.0, 13.0, 13.1, 13.1], "log10_prefactor": 16.2}, {"step": "hfac* + HCOOH* → Hhfac* + HCOO*", "values": "as above"}, {"step": "HCOOH* → HCOO* + H*", "rev-vdW-DF2": [-0.37, 0.62, 8.1, 9.0, 9.6], "r²SCAN+rVV10": [-0.61, 0.58, 8.5, 9.3, 9.8], "optB88-vdW": [-0.38, 0.63, 8.0, 8.9, 9.5], "RPBE": [-0.16, 0.73, 6.9, 8.0, 8.7], "bonds_at_the_saddle": "O–H 1.53 Å", "log10_prefactor": 14.4}], "hfac*": [{"step": "hfac* + HCOOH* → Hhfac* + HCOO*", "values": "as above"}, {"step": "hfac* → CF2C(O)CHC(CF3)O* + F*", "rev-vdW-DF2": [0.14, 0.92, 3.3, 4.9, 6.0], "r²SCAN+rVV10": [-0.16, 0.85, 4.0, 5.5, 6.5], "optB88-vdW": [0.12, 0.87, 3.8, 5.3, 6.4], "RPBE": [0.69, 1.33, -1.2, 1.2, 2.9], "bonds_at_the_saddle": "C–F 1.93 Å", "log10_prefactor": 13.0}, {"step": "hfac* → CF3C(O)CC(CF3)O* + H*", "values": "as above"}]}, "the_precursor_alone": {"about": "One dose and purge of the precursor on the clean face at 400 °C, in rev-vdW-DF2's simulation.", "gases_given_off_less_taken_up_per_nm2": {"Cu(hfac)2(g)": -2.0, "HF(g)": 1.2, "Hhfac(g)": 1.1, "C2H2(g)": 0.13, "H2(g)": 0.056, "C2H4(g)": 0.018}, "left_on_each_nm2": {"CF3C(O)CC(CF3)O*": 2.5, "F*": 0.67, "CCO*": 0.62}, "one_of_its_routes": "Cu(hfac)2(g) → Cu(s) + Hhfac(g) + CF3C(O)CC(CF3)O*", "steps": [{"step": "Cu(hfac)2(g) → Cu(hfac)2*", "values": "as above"}, {"step": "Cu(hfac)2* → Cu(hfac)* + hfac*", "values": "as above"}, {"step": "Cu(hfac)* → Cu* + hfac*", "values": "as above"}, {"step": "hfac* → CF3C(O)CC(CF3)O* + H*", "values": "as above"}, {"step": "hfac* + H* → Hhfac*", "values": "as above"}, {"step": "Hhfac* → Hhfac(g)", "values": "as above"}, {"step": "Cu* → Cu(s)", "values": "as above"}]}, "by_thermodynamics": {"about": "Each reactant's most favourable overall reaction by itself or with the film, whatever its rate, among the calculated solids and this network's gases, by rev-vdW-DF2's free energy at 300 °C.", "Cu(hfac)2": {"reaction": "4 Cu(s) + Cu(hfac)2(g) → 5 CuF2(s) + 8 C(s) + 2 CO2(g) + 2 HF(g)", "electronic energy, and free energy at 200, 300 and 400 °C with each gas at 1 bar, in eV": {"rev-vdW-DF2": [-5.39, -7.35, -7.71, -8.06], "r²SCAN+rVV10": [-7.94, -9.89, -10.25, -10.61], "optB88-vdW": [-6.79, -8.75, -9.11, -9.46], "RPBE": [-3.96, -5.91, -6.27, -6.63]}, "agreement": "The functionals agree on the sign at 300 °C, where they differ by up to 3.98 eV, or 48% of its mean size."}, "HCOOH": {"reaction": "HCOOH(g) → 3/4 CO2(g) + 1/4 CH4(g) + 1/2 H2O(g)", "electronic energy, and free energy at 200, 300 and 400 °C with each gas at 1 bar, in eV": {"rev-vdW-DF2": [-0.48, -0.78, -0.9], "r²SCAN+rVV10": [-0.51, -0.81, -0.87, -0.93], "optB88-vdW": [-0.5, -0.8, -0.86, -0.92], "RPBE": [-0.62, -0.92, -0.98, -1.04]}}}, "decomposition_in_the_gas": {"method": "Single points in Gaussian bases in our DFT code, on PBE0-D3(BJ) structures, for the single steps that a search with the learned potential OrbMol-v2 found likeliest. Saddles have transition-state theory's rates, and bonds that break without one a ceiling, from rejoining at every collision. The rates are for 10 Pa of the vapour in 100 Pa of N2, and are forward ones alone, so less is lost where the products rejoin. Surfaces, chains and routes of several steps aren't counted, and can be far faster. Against 5 measured rates of silanes' and aluminium alkyls' eliminations at high pressure, the rates were off by a mean factor of 18.1 in ωB97M-V, 19.8 in PBE0-D3(BJ) and 86.0 in r²SCAN-D4. As free-energy barriers, in ωB97M-V, 8 differences between them of over 0.2 eV (0.68 on average) were 29% off, and 100% had the right sign. So ωB97M-V missed our pass mark (tenfold, with differences under 50% off and 85% right in sign). No transition metal's rate was checked, nor the slowing at low pressure. These rates aren't in the simulation.", "Cu(hfac)2": {"fastest_at_400_°C": "Cu(hfac)2 → Cu(hfac) + hfac", "log10 of a ceiling on the calculated channels' forward rate per second at 200, 300 and 400 °C": {"ωB97M-V": [-12.0, -6.1, -2.0], "PBE0-D3(BJ)": [-12.3, -6.5, -2.4], "r²SCAN-D4": [-9.9, -5.6, -2.3], "ωB97M(2)": [-8.6, -3.4, 0.3]}}, "HCOOH": {"fastest_at_400_°C": "HCOOH → H2O + CO", "log10 of the calculated channels' forward rate per second at 200, 300 and 400 °C": {"ωB97M-V": [-18.4, -13.1, -9.4], "PBE0-D3(BJ)": [-18.0, -12.8, -9.1], "r²SCAN-D4": [-16.7, -11.7, -8.2], "ωB97M(2)": [-18.3, -13.0, -9.3], "CCSD(T)": [-18.4, -13.1, -9.3]}}}}, "simulated_growth": {"about": "Simulated every 25 °C. Growth is the metal's atoms a nm² in the last cycle, and counts from 0.15. It's unlimited, as in chemical vapour deposition, if it's over 30 or if a dose of the precursor by itself still deposits over a quarter as much after 200 to 1,900 s of it, on the shared steps, which lack any traps or routes that this cycle's add. That deposit may then still be changing, by tenfold or more. What one reactant deposits otherwise is named at about that share, and etching is a net loss of the metal. Such rates assume an endless supply of gas. Self-limited growth needn't be saturated, since the cycle may clear the residues that stop a reactant by itself. A window is where growth is self-limited, the metal's share of the deposit is within 9 at.% of the film's, the precursor doesn't go on depositing with its residues, and no foreign solid is named. One is named only if it's favoured at the end of every dose (in unlimited growth, of the precursor's), among the elements and the incomplete set of compounds, nearly all binary, that were calculated. The face also has to hold over one atom a nm² of each of its foreign elements, even if only in whole ligands, so a solid may be favoured within a window too. Of several, the one that gains most for each of its atoms is named, though another may be more stable. Wherever growth passed those tests as self-limited, up to five cycles were also run with the precursor's dose 100 times as long, and likewise with that of any co-reactant with Al or Zn. The precursor's part of a deposit is its metal, and that co-reactant's is all the rest. Unless that part was then under 4.5 atoms a nm², or under 7.5 times the usual growth, whole runs followed with the dose 10 and 100 times as long, and one that swings gives its mean. A rise from one length to the next is steep if each usual dose's length adds over 0.15 atoms a nm², and over a quarter of the usual growth. Growth doesn't count as self-limited where that part passes 45 atoms a nm² (80 for the precursor on a metal, with a co-reactant of Si or B, or with one of Al or Zn where the precursor alone deposits under 0.15) with or after a steep rise, even if it then levels off. Where the hundredfold dose gave under 45, but over 13.5 and over 22.5 times the usual growth, a dose 1,000 times as long was run too, which counts only if its own rise is steep. All those runs start from the clean face, which a longer dose can poison sooner, so a rise can be missed. The amounts are given up to 400 °C, and not for the further runs. All four functionals put every checked deposition from a halide, a carbonyl or RuO4 too far uphill, by about half of its enthalpy's mean size, so a lack of growth, or etching, may be false even where they agree.", "doubt": "As the precursor lands, a ligand already lets go of much of its hold on the metal, so its binding includes that, and its first barriers aren't those of the whole molecule. Whether a search finds such a form is partly chance, and can make similar precursors' binding differ by over 2 eV. The precursor's carbon has no sink in the model's main runs, so any that stays shuts the face, and limits the growth by assumption. A lack of deposition by the precursor alone, or a window's upper end, is therefore no sign that it's stable. In the other limit, if its carbon can also become graphite with no barrier, which may be too easy, the precursor alone still stops up to 650 °C in rev-vdW-DF2. Other residues, or fragments that don't reach bare C, can still shut the face, so that is no sign of stability either.", "rev-vdW-DF2": {"outcomes": {"50 to 100 °C": "self-limited growth", "125 °C": "self-limited growth, with solid C favoured", "150 to 650 °C": "self-limited growth"}, "°C": [100, 150, 200, 250, 300, 350, 400], "Cu in a cycle": [1.5, 2.2, 2.7, 2.7, 2.5, 2.0, 1.5], "Cu from the precursor alone, with no sink for its carbon": [0, 0, 0, 0, 0, 0, 0], "Cu from the precursor alone, if its residues can form solids, and its carbon graphite, with no barrier": [0, 0, 0, 0, 0, 0, 0], "C left in broken ligands by its first dose": [3.1, 10, 14, 14, 14, 14, 14]}, "r²SCAN+rVV10": {"outcomes": {"50 to 125 °C": "self-limited growth", "150 to 300 °C": "self-limited growth, with solid C favoured", "325 to 650 °C": "self-limited growth"}, "°C": [100, 150, 200, 250, 300, 350, 400], "Cu in a cycle": [1.4, 1.4, 1.5, 1.3, 1.3, 1.1, 1.1], "Cu from the precursor alone, with no sink for its carbon": [0, 0, 0, 0, 0, 0, 0], "Cu from the precursor alone, if its residues can form solids, and its carbon graphite, with no barrier": [0, 0, 0, 0, 0, 0, 0], "C left in broken ligands by its first dose": [3.9, 11, 14, 14, 12, 11, 10]}, "optB88-vdW": {"outcomes": {"50 to 125 °C": "self-limited growth", "150 to 175 °C": "self-limited growth, with solid C favoured", "200 to 650 °C": "self-limited growth"}, "°C": [100, 150, 200, 250, 300, 350, 400], "Cu in a cycle": [1.5, 1.7, 2.4, 2.7, 2.4, 2.0, 1.6], "Cu from the precursor alone, with no sink for its carbon": [0, 0, 0, 0, 0, 0, 0], "Cu from the precursor alone, if its residues can form solids, and its carbon graphite, with no barrier": [0, 0, 0, 0, 0, 0, 0], "C left in broken ligands by its first dose": [0.4, 4.8, 12, 14, 14, 14, 13]}, "RPBE": {"outcomes": {"50 to 650 °C": "no growth of Cu"}, "°C": [100, 150, 200, 250, 300, 350, 400], "Cu in a cycle": [0, 0, 0, 0, 0, 0, 0], "Cu from the precursor alone, with no sink for its carbon": [0, 0, 0, 0, 0, 0, 0], "Cu from the precursor alone, if its residues can form solids, and its carbon graphite, with no barrier": [0, 0, 0, 0, 0, 0, 0], "C left in broken ligands by its first dose": [0, 0, 0, 0, 0, 0, 0], "at_400_°C_where_the_cycles_give_no_growth": {"left_on_each_nm2": {}, "most_limiting_step": "hfac* → CF3C(O)CC(CF3)O* + H*, in the dose and purge of Cu(hfac)2. Its barrier on the bare face is 1.30 eV. Made ten times faster both ways, it raises the growth a few cycles later from 5.2e-05 to 0.00019, the most of 37 tried that pile up no residue. Over the last 20 of 200 more cycles the mean growth is 0.00017 with that haste, and 5.1e-05 without."}}, "rev-vdW-DF2, if every adsorbate crowds every other": {"50 to 100 °C": "self-limited growth", "125 °C": "self-limited growth, with solid C favoured", "150 to 650 °C": "self-limited growth"}}, "one_simulated_cycle": {"about": "Cycle 100 of rev-vdW-DF2's simulation at 250 °C, on each nm². Only the largest amounts are given.", "doses": [{"dose": "Cu(hfac)2", "gases_given_off_less_taken_up": {"Cu(hfac)2(g)": -2.7, "Hhfac(g)": 2.7, "HF(g)": 0.077, "H2(g)": 0.021, "C2H2(g)": 0.0072, "C2H4(g)": 0.0059}, "left_after_its_purge": {"CF3C(O)CC(CF3)O*": 2.8, "F*": 0.083, "CCO*": 0.054}}, {"dose": "HCOOH", "gases_given_off_less_taken_up": {"HCOOH(g)": -3800, "CO2(g)": 3800, "H2(g)": 3800, "Hhfac(g)": 2.7, "HF(g)": 0.58, "CH3CHO(g)": 0.15, "CH2CO(g)": 0.073}, "left_after_its_purge": {}}]}, "simulated_window_up_to_400_°C": {"rev-vdW-DF2": "50 to 100 and 150 to 400 °C", "r²SCAN+rVV10": "50 to 125 and 325 to 400 °C", "optB88-vdW": "50 to 125 and 200 to 400 °C", "RPBE": "none", "agreement": "The functionals disagree on whether there is one.", "rev-vdW-DF2, if every adsorbate crowds every other": "50 to 100 and 150 to 400 °C", "what the precursor's own deposition leaves of each window if its carbon can also become graphite with no barrier": {"rev-vdW-DF2": "50 to 100 and 150 to 400 °C", "r²SCAN+rVV10": "50 to 125 and 325 to 400 °C", "optB88-vdW": "50 to 125 and 200 to 400 °C"}, "caveat": "Within rev-vdW-DF2's window, a long dose of the precursor by itself favours solid C. It might go on decomposing on that solid, which the model can't show, so a real window may end far lower.", "solids_within_a_cycle": "At 250 °C rev-vdW-DF2 favours solid C after Cu(hfac)2, by 1.96 eV an atom. The model keeps such atoms on top, for another dose to remove, so a real film may be less pure, or that solid.", "self-limited growth, without the window's other conditions": {"rev-vdW-DF2": "50 to 400 °C", "r²SCAN+rVV10": "50 to 400 °C", "optB88-vdW": "50 to 400 °C", "RPBE": "none"}}}